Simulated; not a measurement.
{"formula": "Nb6ZnSn", "space_group": "Cmmm", "property": "Bader charges", "method": {"name": "r²SCAN, with Bader's analysis of the density", "program": "our DFT code", "known_error": "In our tests on over 100 crystals, our DFT code's and VASP's mean charges of an element differed by 0.01 e in the median, and by about 0.3 e at most, in perchlorates, where our DFT code's match a calculation with all the electrons."}, "notes": ["Sites are numbered by element in the order of the structure's list, and are given only where an element's atoms differ by 0.05 e or more.", "A Bader charge is not an oxidation state: in a salt it's usually smaller, and in an alloy it also counts how the atoms share the space.", "Our own script averages the atoms' charges, and gives any maximum of the density on a bond between two like atoms of a non-metal or metalloid to those atoms.", "Electrons between the atoms, as in an electride, count as an atom's unless the density has a maximum there.", "The values leave out spin–orbit coupling."], "values": {"mean_charges_e": {"Nb": 0.29, "Zn": -0.71, "Sn": -1.02}, "charges_of_unlike_sites_e": {"Nb1": 0.35, "Nb2": 0.35, "Nb3": 0.17}, "mean_basin_volumes_Å3": {"Nb": 17.3, "Zn": 16.3, "Sn": 22.4}}, "structure": {"cell": {"a": 7.167, "b": 8.92, "c": 4.466}, "sites": [["Nb", "4e", 0.25, 0.25, 0], ["Nb", "4h", 0.2338, 0, 0.5], ["Nb", "4j", 0, 0.2527, 0.5], ["Zn", "2a", 0, 0, 0], ["Sn", "2b", 0.5, 0, 0]], "relaxed_in": "r²SCAN", "starting_structure": "a calculated one from the Alexandria database"}, "ground_state": {"method": "r²SCAN", "program": "our DFT code", "energy_above_hull_meV_per_atom": 54, "magnetic_order": "none"}, "run_times": {"this_property": ["Our DFT code, r²SCAN single point with Bader charges (8 atoms, 588 k-points): 36 s on 4 vCPUs (AMD EPYC)."]}}